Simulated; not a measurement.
{"conductor": "Mo (bcc)", "space_group": "Im-3m (229)", "shape": "a free-standing (111) film", "atoms_in_the_bare_cut's_repeat": "Mo8", "cover_on_the_upper_face": "Cl", "nominal_thickness_nm_at_r²SCAN's_lattice": 0.73, "series": ["The (111) films of Mo (bcc), with Cl on the upper face", "Covers on the 0.73 nm (111) film of Mo (bcc)"], "about": "The ballistic conductance counts the channels that are open along the current, with the atoms at rest. It's the most that this perfect periodic structure could pass, with ideal contacts, and isn't a resistivity: a real line conducts far less once it's longer than a mean free path, and roughness can scatter its surface's states most.", "method": "Plane-wave PAW DFT in VASP, in r²SCAN, PBEsol and RPBE, at 450 eV, with the datasets Cl and Mo_pv, about 13 Å of vacuum and no dipole correction. The structure is r²SCAN's, and in PBEsol and RPBE it's scaled evenly to that method's own bulk volume, without being relaxed again. The self-consistent run, which gives the work function, has a Gaussian smearing of 0.06 eV, and k-points that span 60 Å or more. In its fixed potential we took the bands and their slopes at 1381 k-points in r²SCAN, on a mesh that is 3 times as fine near the Fermi level. Our own script then continued each level linearly across its cell of that mesh, found the chemical potential at 300 K, and averaged the number of open channels over the electrons' energies. The bulk's values are calculated likewise, along the same direction. The nominal thickness is that of a layer that holds the conductor's atoms at the bulk's mean volume for an atom. The adsorption energy is over the bare film and half of a molecule of Cl2, at 0 K and with no zero-point energy, so a negative one binds. 1 fΩ m² is 10⁻¹⁵ Ω m², and one quantum is 77.5 µS.", "structure_found_by": "It's a flat cut through the crystal. It keeps r²SCAN's bulk lattice along its plane, in the shortest repeat. PBEsol relaxed all its atoms, both as cut and from a shaken start with no symmetry. The shaken one ended no lower, to within 5 meV, so r²SCAN then relaxed the other. Longer repeats and other packings weren't searched, so it needn't be the lowest form, and a real film might reconstruct or break up. One Cl atom in each repeat was then set on the upper face at 6 places in turn, and the whole film was shaken and relaxed in PBEsol. Those ended up to 0.50 eV apart, and r²SCAN relaxed the lowest, in any symmetry that it nearly had and that cost it no energy. It did the same for the next that was over 0.02 eV higher, and this is the lower of the two. Other coverages, other orders and starts beneath the face weren't tried. The cover has one atom in each repeat of the bare film, or 5.8 per nm². It's perfectly ordered, so it changes the bands but scatters nothing. Its atoms lie 4.5 Å apart, in rows that are 3.9 Å apart and run at 60° to [10-1] and 30° to [1-21]. r²SCAN's relaxation has 0.1 eV of smearing, and k-points that span 40 Å or more. With those it also tried a start with parallel moments and one with mixed signs. No moment of 0.1 μB stayed that lowers the cell by 3 meV, so the final runs start with no spin.", "tests": "Our sums gave free electrons' exact conductance within 1% in one, two and three dimensions, but they can miscount at a node or a small gap, usually upwards, unless the mesh there is very fine. Several metals' bulk conductances are within about 1% of those that a second code, our DFT code, gave by another method, and CoSi's and CuAl2's within 3%. A finer mesh moved most tested bulks' by at most about 1%. In seven films, of Cu, Ru, Mo, NiAl, MoP, CoSi and NbAs, a cutoff of 600 eV, 5 Å more vacuum, denser k-points or a finer mesh for the bands moved r²SCAN's conductance by at most 1.1%, its excess energy by 0.4% and its work function by 0.03 eV (0.7%). ", "lab_check": "The conductance hasn't been checked against measurements. The work functions missed our check, on 24 clean faces of ten elements, in films of 1.5 nm or more, against Derry, Kern and Worth's recommended values (as arXiv:1902.07811 quotes them). On average r²SCAN's were 0.28 eV (5.9%) off, PBEsol's 0.20 eV (4.2%) and RPBE's 0.41 eV (8.7%), mostly too low, where our mark was 5%. Their changes between faces were 38 to 43% off, against a mark of 35%, though about 89% had the right sign.", "results": {"r²SCAN": {"ballistic_conductance_along": {"[10-1]": {"in_quanta_of_2e2_over_h_per_nm_of_width": 5.51, "per_area_of_the_cross_section_per_fOhm_m2": 0.586, "the_bulk's_per_fOhm_m2": 1.15, "over_the_bulk's": 0.509, "over_the_bare_film's": 0.737, "quanta_with_the_chemical_potential_shifted_by_eV": {"-0.2": 5.91, "-0.1": 6.19, "+0.1": 4.86, "+0.2": 3.2}, "conductivity_over_the_bulk's_if_all_states_had_one_lifetime": 0.144}, "[1-21]": {"in_quanta_of_2e2_over_h_per_nm_of_width": 5.6, "per_area_of_the_cross_section_per_fOhm_m2": 0.595, "the_bulk's_per_fOhm_m2": 1.19, "over_the_bulk's": 0.499, "over_the_bare_film's": 0.734, "quanta_with_the_chemical_potential_shifted_by_eV": {"-0.2": 5.82, "-0.1": 6.01, "+0.1": 5.16, "+0.2": 3.16}, "conductivity_over_the_bulk's_if_all_states_had_one_lifetime": 0.151}}, "density_of_states_at_the_chemical_potential_per_eV_and_atom_of_the_conductor": 0.858, "the_bulk's_density_of_states": 0.543, "mean_of_the_two_faces'_work_functions_eV": 4.27, "adsorption_energy_eV_per_atom": -3.34}, "PBEsol": {"lengths_scaled_by": 0.992, "ballistic_conductance_along": {"[10-1]": {"in_quanta_of_2e2_over_h_per_nm_of_width": 5.38, "per_area_of_the_cross_section_per_fOhm_m2": 0.577, "the_bulk's_per_fOhm_m2": 1.23, "over_the_bulk's": 0.468, "over_the_bare_film's": 0.74, "quanta_with_the_chemical_potential_shifted_by_eV": {"-0.2": 5.86, "-0.1": 6.25, "+0.1": 4.96, "+0.2": 3.24}, "conductivity_over_the_bulk's_if_all_states_had_one_lifetime": 0.134}, "[1-21]": {"in_quanta_of_2e2_over_h_per_nm_of_width": 5.56, "per_area_of_the_cross_section_per_fOhm_m2": 0.596, "the_bulk's_per_fOhm_m2": 1.28, "over_the_bulk's": 0.466, "over_the_bare_film's": 0.749, "quanta_with_the_chemical_potential_shifted_by_eV": {"-0.2": 5.81, "-0.1": 6.15, "+0.1": 5.25, "+0.2": 3.15}, "conductivity_over_the_bulk's_if_all_states_had_one_lifetime": 0.142}}, "density_of_states_at_the_chemical_potential_per_eV_and_atom_of_the_conductor": 0.842, "the_bulk's_density_of_states": 0.584, "mean_of_the_two_faces'_work_functions_eV": 4.28, "adsorption_energy_eV_per_atom": -3.15}, "RPBE": {"lengths_scaled_by": 1.0062, "ballistic_conductance_along": {"[10-1]": {"in_quanta_of_2e2_over_h_per_nm_of_width": 5.52, "per_area_of_the_cross_section_per_fOhm_m2": 0.584, "the_bulk's_per_fOhm_m2": 1.17, "over_the_bulk's": 0.5, "over_the_bare_film's": 0.763, "quanta_with_the_chemical_potential_shifted_by_eV": {"-0.2": 5.77, "-0.1": 6.26, "+0.1": 4.82, "+0.2": 2.99}, "conductivity_over_the_bulk's_if_all_states_had_one_lifetime": 0.142}, "[1-21]": {"in_quanta_of_2e2_over_h_per_nm_of_width": 5.65, "per_area_of_the_cross_section_per_fOhm_m2": 0.597, "the_bulk's_per_fOhm_m2": 1.21, "over_the_bulk's": 0.494, "over_the_bare_film's": 0.765, "quanta_with_the_chemical_potential_shifted_by_eV": {"-0.2": 5.7, "-0.1": 6.11, "+0.1": 5.08, "+0.2": 2.91}, "conductivity_over_the_bulk's_if_all_states_had_one_lifetime": 0.15}}, "density_of_states_at_the_chemical_potential_per_eV_and_atom_of_the_conductor": 0.928, "the_bulk's_density_of_states": 0.602, "mean_of_the_two_faces'_work_functions_eV": 4.12, "adsorption_energy_eV_per_atom": -2.79}}, "agreement_on_the_conductance_per_area": {"[10-1]": {"range_across_methods_as_percent_of_their_mean": 1, "it_is": "below the bulk's in every method"}, "[1-21]": {"range_across_methods_as_percent_of_their_mean": 0, "it_is": "below the bulk's in every method"}}, "inside_the_film": {"about": "In r²SCAN. The shares of the conductance along [10-1] weigh each state by its projections on the atoms' spheres, which favour d orbitals.", "layers": 8, "spacings_of_the_top_layers_in_the_bulk_and_here_A": [[0.911, 0.794], [0.911, 0.892], [0.91, 0.834]], "the_cover": {"atoms_per_nm2": 5.8, "height_over_the_conductor's_highest_atom_A": 1.61, "bonds_within_1.25_times_its_shortest_A": {"Mo": [2.46, 2.61]}, "percent_of_the_conductance": 0.4}, "percent_of_the_conductance_by_layer_from_the_top": [["Mo", 13.0], ["Mo", 5.9], ["Mo", 13.2], ["Mo", 5.0], ["Mo", 10.1], ["Mo", 17.9], ["Mo", 17.3], ["Mo", 17.2]]}, "structure_in_r²SCAN": {"repeat_A": [[4.4605, 0.0, 0.0], [2.2303, 3.8629, 0.0]], "currents'_directions": {"[10-1]": [1.0, 0.0, 0.0], "[1-21]": [0.0, -1.0, 0.0]}, "atoms_A": [["Mo", 2.191, 1.356, 7.67], ["Mo", -0.04, 0.068, 8.433], ["Mo", 4.419, 2.642, 9.235], ["Mo", 2.195, 1.359, 10.129], ["Mo", -0.04, 0.068, 11.158], ["Mo", 4.419, 2.642, 11.991], ["Mo", 2.181, 1.35, 12.883], ["Mo", -0.021, 0.079, 13.677], ["Cl", 1.753, 1.103, 15.29]]}, "run_times": ["r²SCAN relaxation of a bulk crystal, in VASP, 2 runs (1 atoms): 13 to 24 s each on 16 vCPUs (AMD EPYC).", "r²SCAN bands of a bulk crystal, in VASP (1 atoms): 185 s on 16 vCPUs (AMD EPYC).", "PBEsol relaxation of a bulk crystal, in VASP, 2 runs (1 atoms): 6 to 12 s each on 16 vCPUs (AMD EPYC).", "PBEsol bands of a bulk crystal, in VASP (1 atoms): 104 s on 16 vCPUs (AMD EPYC).", "RPBE relaxation of a bulk crystal, in VASP, 2 runs (1 atoms): 9 to 10 s each on 16 vCPUs (AMD EPYC).", "RPBE bands of a bulk crystal, in VASP (1 atoms): 79 s on 16 vCPUs (AMD EPYC).", "PBEsol relaxation of a film, in VASP, 10 runs (8 to 9 atoms): 102 to 3,363 s each on 16 vCPUs (AMD EPYC, Intel Xeon).", "r²SCAN relaxation of a film, in VASP, 3 runs (8 to 9 atoms): 349 to 1,151 s each on 16 vCPUs (AMD EPYC).", "r²SCAN single point of a film, in VASP, 7 runs (8 to 9 atoms): 119 to 1,078 s each on 16 vCPUs (AMD EPYC, Intel Xeon).", "r²SCAN bands of a film, in VASP, 2 runs (8 to 9 atoms): 8,972 to 13,521 s each on 16 vCPUs (AMD EPYC, Intel Xeon).", "r²SCAN single point of a bulk crystal, in VASP (1 atoms): 40 s on 16 vCPUs (AMD EPYC).", "PBEsol bands of a film, in VASP, 2 runs (8 to 9 atoms): 1,044 to 5,607 s each on 16 vCPUs (AMD EPYC).", "PBEsol single point of a bulk crystal, in VASP (1 atoms): 35 s on 16 vCPUs (AMD EPYC).", "RPBE bands of a film, in VASP, 2 runs (8 to 9 atoms): 890 to 4,235 s each on 16 vCPUs (AMD EPYC).", "RPBE single point of a bulk crystal, in VASP (1 atoms): 20 s on 16 vCPUs (AMD EPYC).", "PBEsol relaxation of a film, in VASP, which ended unfinished (9 atoms): 1,479 s on 16 vCPUs (AMD EPYC).", "r²SCAN relaxation of a molecule, in VASP, 2 runs (2 atoms): 20 to 36 s each on 16 vCPUs (Intel Xeon).", "r²SCAN single point of a molecule, in VASP (2 atoms): 18 s on 16 vCPUs (AMD EPYC).", "PBEsol single point of a film, in VASP (8 atoms): 75 s on 16 vCPUs (Intel Xeon).", "PBEsol relaxation of a molecule, in VASP, 2 runs (2 atoms): 10 to 11 s each on 16 vCPUs (Intel Xeon).", "PBEsol single point of a molecule, in VASP (2 atoms): 6 s on 16 vCPUs (Intel Xeon).", "RPBE single point of a film, in VASP (8 atoms): 104 s on 16 vCPUs (Intel Xeon).", "RPBE relaxation of a molecule, in VASP, 2 runs (2 atoms): 8 to 14 s each on 16 vCPUs (AMD EPYC).", "RPBE single point of a molecule, in VASP (2 atoms): 9 s on 16 vCPUs (AMD EPYC)."]}